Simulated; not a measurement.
{"formula": "SrZn2N2", "space_group": "C2/m", "property": "spin–orbit splittings at the band edges", "method": {"name": "r²SCAN with spin–orbit coupling", "program": "dft", "known_error": "In our tests on 11 semiconductors with no atom heavier than tellurium, r²SCAN's split-off energies were typically 5% under the measured ones (in Carrier and Wei, arXiv:cond-mat/0403409), while its gaps are usually too narrow, and its spin splittings have had only one test against measurement (Sakano et al., arXiv:1205.3005)."}, "notes": ["The bands, and so the gap, were made self-consistent with spin–orbit coupling, with no atom moved.", "The crystal has an inversion, which with time reversal keeps every level twofold, so no band's spins are split."], "values": {"r²SCAN_gap_without_the_coupling_eV": 0.93, "r²SCAN_gap_with_the_coupling_eV": 0.93, "valence_top_at": "Γ", "conduction_bottom_at": "Γ", "valence_spin_splitting_meV": 0, "valence_spin_splitting_coefficient_α_eV_Å": 0, "conduction_spin_splitting_meV": 0, "conduction_spin_splitting_coefficient_α_eV_Å": 0}, "measured": ["Measured on Sr(ZnN)2 (P-3m1): band gap 1.6 eV (powder)."], "structure": {"cell": {"a": 6.32, "b": 10.253, "c": 6.263, "beta": 90.06}, "sites": [["Sr", "2a", 0, 0, 0], ["Sr", "4h", 0, 0.1759, 0.5], ["Zn", "4i", 0.3712, 0, 0.6501], ["Zn", "8j", 0.1422, 0.3372, 0.8627], ["N", "4i", 0.2654, 0, 0.3221], ["N", "8j", 0.1947, 0.3326, 0.1961]], "relaxed_in": "r²SCAN", "starting_structure": "a calculated one from the Alexandria database"}, "ground_state": {"method": "r²SCAN", "program": "dft", "energy_above_hull_meV_per_atom": 32, "magnetic_order": "none"}, "notes_on_the_results": {"notes": ["Without the coupling, the valence edge at Γ has three levels within 294 meV. With it, the second pair of levels there lies 55 meV lower than the first, and the third 295 meV lower. The closest fit to one threefold level has a split-off energy of 16 meV. That doesn't count as a value, since unrelated levels can fit so small an energy by chance.", "Without the coupling, the conduction edge isn't a threefold level that lies clear of the other bands, so it gets no split-off energy.", "The remaining notes are on the crystal's structure and ground state.", "The crystal lies 32 meV per atom above another structure of this formula, one from the Materials Project in space group P-3m1.", "At its size, the gap in r²SCAN is typically 20 to 40% too narrow, by our tests, and can be under half the real one."]}, "run_times": {"this_property": ["r²SCAN+SOC single point with band energies (15 atoms, 72 k-points, with a search for the band edges over many further k-points): 10 s on 16 vCPUs (AMD EPYC)."]}}